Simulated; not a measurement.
{"formula": "BaTiO3", "space_group": "P2_1/m", "property": "refractive index and optical absorption", "method": {"name": "r²SCAN by independent particles, moved to HSE06's gap, without excitons, local fields, phonons or spin–orbit coupling", "program": "dft", "known_error": "In our tests on 54 crystals with direct gaps over 1.2 eV, it missed the refractive index measured below the gap by 3% on average, while Abbe numbers were about a quarter too high, and absorption near the edge was often only half the measured."}, "notes": ["The onsets share the error of HSE06's gap. In our tests on 35 oxides of early transition metals to which it gave over 4 eV, HSE06's gap was always wider than the measured one, mostly an edge of absorption, by 1.0 eV on average.", "Coordinates of k are in the reciprocal axes of the conventional cell.", "The remaining notes are on the crystal's structure and ground state.", "The crystal lies 74 meV per atom above another structure of this formula, a measured one (COD 9016624) in space group R3m.", "In a wide-gap oxide of Ti, V, Nb, Ta, Mo or W, the gap in r²SCAN is typically 0 to 15% below the measured edge of absorption, by our tests."], "structure": {"cell": {"a": 5.666, "b": 5.338, "c": 6.727, "beta": 109.06}, "sites": [["Ba", "2e", 0.0494, 0.25, 0.252], ["Ti", "2e", 0.4199, 0.25, 0.9082], ["O", "2e", 0.183, 0.25, 0.6616], ["O", "4f", 0.3151, 0.5022, 0.0636]], "relaxed_in": "r²SCAN", "starting_structure": "a calculated one from the Alexandria database"}, "values": {"refractive_index_at_long_wavelengths": 1.8, "electronic_permittivity": 3.25, "refractive_index_at_589_nm": 1.84, "refractive_index_at_589_nm_by_polarisation": {"at 31° from a": 1.79, "along b": 1.84, "at 50° from c": 1.88}, "birefringence_at_long_wavelengths": 0.085, "birefringence_at_589_nm": 0.091, "abbe_number": 36, "onset_of_direct_absorption_at_1_per_μm_eV": 5.47, "onset_above_band_gap_eV": 0.2, "onset_of_direct_absorption_at_10_per_μm_eV": 5.68, "direct_absorption_at_589_nm_per_μm": 0, "efficiency_of_an_ideal_solar_cell_0.5_μm_thick_by_direct_absorption_percent": 0.0}, "measured": ["Measured on BaTiO3 (tetragonal perovskite, P4mm): electronic permittivity 5.3 (single crystal, ellipsometry).", "Measured on BaTiO3 (P4mm): electronic permittivity 5.8 (from n squared).", "Measured on BaTiO3 (P4mm): electronic permittivity 5.4.", "Measured on BaTiO3 (perovskite): refractive index 2.4 (single crystal, n0).", "Measured on BaTiO3 (P4mm): refractive index 2.4 (single crystal, at 633 nm, in the basal plane).", "Measured on BaTiO3 (phase not stated): refractive index 2.437 (single crystal, at 633 nm, in the basal plane, ferroelectric 4mm phase).", "Measured on BaTiO3 (phase not stated): refractive index 2.4 (single crystal, at 589 nm, described as isotropic).", "Measured on BaTiO3 (tetragonal, P4mm): size of the birefringence 0.072 (single crystal, at 546.1 nm).", "Measured on BaTiO3 (P4mm): size of the birefringence 0.064 (single crystal, at 600 nm)."], "ground_state": {"method": "r²SCAN", "program": "dft", "energy_above_hull_meV_per_atom": 74, "magnetic_order": "none"}, "notes_on_the_results": {"notes": ["Every transition is moved up by 1.19 eV, which makes the least direct gap 5.41 eV, as in HSE06. The band gap in HSE06 is 5.27 eV, and without phonons nothing is absorbed between the two.", "The transition across r²SCAN's least direct gap, at the zone-boundary point k = (0.5, 0, 0), is forbidden or nearly so: its Kane energy 2|p|²/m is under 0.01 eV. The first transition at that point whose mean Kane energy is 1 eV or more lies 1.07 eV higher.", "Some polarisation reaches 1 per μm at 5.43 eV, and at 6.02 eV all of them do, a spread of 0.59 eV. The first polarisation lies along b and the last at 48° from c, 90° apart.", "Up to 12 eV, the mean ε₂, smoothed, has peaks of 4.6 at 7.3 eV, 4.9 at 8.6 eV and 3.8 at 10.8 eV."]}, "run_times": {"this_property": ["HSE06 single point with band energies (10 atoms, 30 k-points, bands at 8 k-points): 14 s on 16 vCPUs (AMD EPYC).", "r²SCAN single point with independent-particle optics, 2 runs (10 atoms, 96 k-points): 18 s (1 k-point for the optics, 41 empty bands) and 4.0 min (58 empty bands) on 4 vCPUs (AMD EPYC).", "Together these used 21 vCPU-minutes."]}}